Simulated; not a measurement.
{"formula": "C9H14Br2O2", "space_group": "P-1", "property": "relaxed structure and formation energy", "method": {"name": "r²SCAN+rVV10", "program": "dft", "known_error": "On molecular and organic crystals with hydrogen in our tests, none with a Hubbard U, it put 14 formation energies 0.1 eV per atom below their measured enthalpies, and made volumes 5% too small, on average. Its competing phases and elements may have used any of our builds. Put on one zero, their energies agreed within 0.13 meV per atom in nine of ten, but about one magnetic run in fifty ended in another state."}, "notes": ["The hull is built from a list of measured and predicted phases of these elements, in the same method. Most of those were relaxed by a learned potential and then loosely by DFT, which in a few left the potential's cell as it was.", "The formation energy leaves out zero-point energy, which matters with so much hydrogen.", "The cohesive energy is relative to free atoms, and not to free molecules.", "An organic compound can lie far above the hull and still keep, since its bonds change only over high barriers.", "The groups are judged by their atoms' distances, and leave out bonds to metals.", "A label such as C1 counts that element's sites, in the structure's order.", "The formation energy is relative to graphite, H₂ molecules, O₂ molecules and solid Br₂.", "Our list of phases has no other structure of this formula, so none was compared.", "In a crystal of molecules, the gap in r²SCAN+rVV10 was typically 35 to 45% narrower than by G₀W₀ in our tests."], "structure": {"cell": {"a": 6.93, "b": 8.668, "c": 9.423, "alpha": 96.39, "beta": 97.9, "gamma": 110.42}, "sites": [["C", "2i", 0.0051, 0.1647, 0.2688], ["C", "2i", 0.0387, 0.2745, 0.415], ["C", "2i", 0.1414, 0.3311, 0.1011], ["C", "2i", 0.1368, 0.2553, 0.9472], ["C", "2i", 0.1691, 0.8217, 0.842], ["C", "2i", 0.1624, 0.7456, 0.5298], ["C", "2i", 0.3027, 0.5062, 0.1469], ["C", "2i", 0.3075, 0.7005, 0.6408], ["C", "2i", 0.3601, 0.8116, 0.7869], ["H", "2i", 0.022, 0.964, 0.7172], ["H", "2i", 0.0104, 0.1329, 0.9156], ["H", "2i", 0.1231, 0.4045, 0.4074], ["H", "2i", 0.1116, 0.3367, 0.8722], ["H", "2i", 0.1267, 0.6651, 0.4242], ["H", "2i", 0.2163, 0.9238, 0.9346], ["H", "2i", 0.2386, 0.874, 0.5127], ["H", "2i", 0.2299, 0.572, 0.6588], ["H", "2i", 0.2675, 0.5869, 0.0747], ["H", "2i", 0.2852, 0.2405, 0.9384], ["H", "2i", 0.3037, 0.5558, 0.2587], ["H", "2i", 0.4586, 0.5055, 0.141], ["H", "2i", 0.4576, 0.7771, 0.8683], ["H", "2i", 0.4508, 0.7061, 0.6025], ["O", "2i", 0.0603, 0.6661, 0.8845], ["O", "2i", 0.1805, 0.2231, 0.1991], ["Br", "2i", 0.2359, 0.226, 0.5595], ["Br", "2i", 0.4601, 0.956, 0.2239]], "relaxed_in": "r²SCAN+rVV10", "before_relaxation": {"source": "a measured one from the Crystallography Open Database", "space_group": "P-1", "cell": {"a": 7.084, "b": 9.003, "c": 9.539, "alpha": 95.64, "beta": 97.8, "gamma": 110.87}, "sites": [["C", "2i", 0.0034, 0.1702, 0.2733], ["C", "2i", 0.0293, 0.2728, 0.4152], ["C", "2i", 0.1361, 0.333, 0.1065], ["C", "2i", 0.141, 0.2624, 0.9569], ["C", "2i", 0.1669, 0.8222, 0.838], ["C", "2i", 0.1706, 0.755, 0.5319], ["C", "2i", 0.2868, 0.5038, 0.152], ["C", "2i", 0.3138, 0.7154, 0.6415], ["C", "2i", 0.3579, 0.8185, 0.7852], ["H", "2i", 0.0219, 0.9416, 0.7139], ["H", "2i", 0.0432, 0.1535, 0.9338], ["H", "2i", 0.0877, 0.386, 0.4026], ["H", "2i", 0.1066, 0.3252, 0.8893], ["H", "2i", 0.1449, 0.6871, 0.4405], ["H", "2i", 0.205, 0.9102, 0.9183], ["H", "2i", 0.2328, 0.8664, 0.5188], ["H", "2i", 0.252, 0.6029, 0.6517], ["H", "2i", 0.2558, 0.5704, 0.0871], ["H", "2i", 0.2762, 0.2637, 0.9527], ["H", "2i", 0.277, 0.5424, 0.2472], ["H", "2i", 0.4237, 0.5074, 0.1509], ["H", "2i", 0.4323, 0.777, 0.8555], ["H", "2i", 0.4419, 0.7316, 0.6079], ["O", "2i", 0.0656, 0.6721, 0.883], ["O", "2i", 0.1773, 0.2322, 0.2056], ["Br", "2i", 0.226, 0.2345, 0.5591], ["Br", "2i", 0.4686, 0.9571, 0.2218]]}}, "values": {"formation_energy_eV_per_atom": -0.25, "energy_above_hull_meV_per_atom": 152, "cohesive_energy_eV_per_atom": 4.35, "band_gap_eV": 4.84, "gap_is_direct": false, "least_direct_gap_eV": 4.86, "density_g_per_cm3": 2.01, "volume_Å3_per_atom": 9.59, "magnetic_order": "none", "covalent_groups_of_non_metals_per_formula_unit": {"C9H14Br2O2": 1}, "dimensions_of_bonding": 0, "is_polar": false, "nearest_neighbours_Å": {"C–H": 1.09, "C–O": 1.42, "C–Br": 1.98}, "neighbours": {"C1 and C5": "1 H at 1.09 to 1.10 Å, 1 O at 1.42 to 1.43 Å and 2 C at 1.51 to 1.53 Å", "C2 and C9": "1 H at 1.09 Å, 2 C at 1.51 to 1.52 Å (C–C–C 113 to 114°) and 1 Br at 1.98 to 1.99 Å", "C3": "2 O at 1.43 and 1.45 Å and 2 C at 1.51 and 1.52 Å", "C4 and C7": "3 H at 1.09 Å and 1 C at 1.51 to 1.52 Å", "C6 and C8": "2 H at 1.09 to 1.10 Å (107° apart) and 2 C at 1.51 to 1.53 Å (C–C–C 109 to 112°)", "H1, H2, H3, H4, H5, H6, H7, H8, H9, H10, H11, H12, H13 and H14": "1 C at 1.09 to 1.10 Å", "O1 and O2": "2 C at 1.42 to 1.45 Å (105 to 108° apart)", "Br1 and Br2": "1 C at 1.98 to 1.99 Å"}, "lowest_mixture_of_other_formulas": [{"formula": "CH4", "space_group": "I-43m", "share_of_atoms": 0.37, "formation_energy_eV_per_atom": -0.258, "structure_is_from": "the Materials Project"}, {"formula": "(H3O)Br", "space_group": "R3m", "share_of_atoms": 0.37, "formation_energy_eV_per_atom": -0.827, "structure_is_from": "the Materials Project"}, {"formula": "C", "share_of_atoms": 0.259}], "energy_above_that_mixture_meV_per_atom": 152}, "measured": ["Measured at an unlisted temperature: a = 7.084 Å, b = 9.003 Å, c = 9.539 Å, α = 95.64°, β = 97.80° and γ = 110.87° (Journal of Organic Chemistry, 2011; COD 4026091). The relaxed volume is 6.9% smaller. In the measured cell, the relaxed fractional coordinates put every atom but H within 0.13 Å of its measured place, and every H within 0.29 Å. A measured place of H is often rough, above all where it was found with X-rays, which hardly see H and put it too near the atom that it is bonded to."], "notes_on_the_results": {"notes": ["DFT reaches this structure both by itself and after a learned potential has taken the relaxation's first steps. No distortion of lower symmetry was looked for, except any that an order of spins or orbitals brings, so the crystal may be unstable against one.", "Its volume ends 7% smaller than in the measured structure from which it began. The calculation leaves out thermal and zero-point expansion.", "The strongest bonds, judged by their lengths, form separate C₉H₁₄O₂Br₂ groups, and the shortest contact between those is H–H at 2.24 Å. Between atoms other than H it is C–O at 3.29 Å.", "No moments survive from a start with parallel spins.", "The band gap is indirect, from the zone-boundary point k = (0, 0.5, −0.5) to the zone-boundary point k = (−0.5, 0.5, 0.5). The least direct gap lies at the zone-boundary point k = (−0.5, 0.5, 0.5). Here k is in the reciprocal axes of the conventional cell."]}, "run_times": {"relaxation_and_ground_state": ["The learned potential PET-MAD, first guess at the structure, which DFT may not use (54 atoms): 24 s on 4 vCPUs (Intel Xeon).", "r²SCAN+rVV10 single point, 2 runs (54 atoms, spin-polarised): 17 s (18 k-points) and 20 s (24 k-points) on 16 vCPUs (Intel Xeon).", "r²SCAN+rVV10 relaxation, 4 runs (54 atoms): from 14 s (12 k-points, 7 steps) to 29 s (80 k-points, 2 steps) on 16 vCPUs (Intel Xeon), summing to 84 s.", "r²SCAN+rVV10 single point with band energies, 3 runs (54 atoms, 24 k-points): from 10 s (bands at 15 k-points) to 24 s (bands at 84 k-points) on 16 vCPUs (Intel Xeon), summing to 54 s.", "Together these used 48 vCPU-minutes."]}}